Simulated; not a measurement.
{"formula": "Hf3CoAl3Si2", "space_group": "P-62m", "property": "plasma frequency and Fermi velocity", "method": {"name": "r²SCAN", "program": "The DFT code and BoltzTraP2 26.3.1", "known_error": "In our tests on 28 metals, its plasma frequencies missed the measured ones by 13% in the median and were mostly too high, most of all in the magnets Fe and FeSn, at 1.7 and 2.6 times the measured."}, "notes": ["BoltzTraP2 interpolated the bands from 126 irreducible k-points. The sums over the Fermi surface are at 300 K, without spin–orbit coupling. The plasma frequency is Drude's, unscreened. All electrons are taken to have one mean free path λ, which isn't calculated. Correlations that make electrons heavier are left out.", "These are the figures of the magnetic order that is given, and can change much with that order.", "The remaining notes are on the crystal's structure and ground state.", "r²SCAN puts the magnetic metals Cr, Fe and Co too low in energy beside many of their compounds, so one that has been made can seem unstable, most of all where that element is among its competing phases.", "r²SCAN can give a metal moments that are too large, or that the real one lacks, and can choose the wrong order."], "values": {"plasma_frequency_eV": 3.09, "rms_fermi_velocity_1e5_m_per_s": 3.66, "resistivity_times_mean_free_path_1e-16_ohm_m2": 21.2, "lowest_plasma_frequency_eV": 2.78, "highest_plasma_frequency_eV": 3.24, "resistivity_times_mean_free_path_along_best_axis_1e-16_ohm_m2": 20.5, "resistivity_times_mean_free_path_along_worst_axis_1e-16_ohm_m2": 22.9, "spin_polarisation_of_current_percent": -13}, "structure": {"cell": {"a": 6.585, "c": 3.829}, "sites": [["Hf", "3f", 0.3965, 0, 0], ["Co", "1a", 0, 0, 0], ["Al", "3g", 0.7616, 0, 0.5], ["Si", "2d", "1/3", "2/3", 0.5]], "relaxed_in": "r²SCAN", "starting_structure": "a calculated one from the Alexandria database"}, "ground_state": {"method": "r²SCAN", "program": "dft", "energy_above_hull_meV_per_atom": 42, "magnetic_order": "ferromagnetic"}, "notes_on_the_results": {"notes": ["The plasma frequency is 3.24 eV in the ab plane and 2.78 along c, with a root mean square of 3.09.", "The resistivity times λ is 20.5 × 10⁻¹⁶ Ω m² in the ab plane and 22.9 along c, with a harmonic mean of 21.2.", "The mean plasma frequency is 2.04 eV for the majority spin and 2.32 eV for the minority spin, which add in squares. In these sums the two spins have 0.22 and 0.21 states per eV and atom, with root-mean-square velocities of 3.39 and 3.93 × 10⁵ m/s. With one relaxation time, the current's spin polarisation is 13%, in favour of the minority spin."]}, "run_times": {"this_property": ["r²SCAN single point with band energies, 3 runs (9 atoms, 832 k-points, spin-polarised): from 22 s (bands at 56 k-points) to 40 s (bands at 320 k-points) on 16 vCPUs (AMD EPYC), summing to 87 s.", "BoltzTraP2, band interpolation and Boltzmann transport, 2 runs (9 atoms): 5 s (8 bands, 56 irreducible k-points) and 7 s (9 bands, 126 irreducible k-points) on 4 vCPUs (AMD EPYC).", "Together these used 24 vCPU-minutes."]}}